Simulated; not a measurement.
{"formula": "SnSe", "space_group": "I4mm", "property": "electric field gradients and quadrupole couplings", "method": {"name": "r²SCAN+rVV10", "program": "dft", "known_error": "In our tests on 74 crystals, 83 quadrupole couplings of various elements lay typically 10% from the measured ones, and within 25% four times in five, though small ones can be far off."}, "notes": ["The gradients are for atoms at rest. Vzz is the tensor's principal value of largest size.", "Spin–orbit coupling is left out, which can move the gradients at and beside Sn. In our tests it moved some heavy elements' by next to nothing, and Bi's in Bi₂Se₃ by over half.", "The remaining notes are on the crystal's structure and ground state.", "With spin–orbit coupling a gap in r²SCAN+rVV10 is usually too narrow, so it needn't be nearer the real one than the gap without."], "caution": "The crystal's structure or ground state is in some doubt; see the notes after the results.", "values": {"sites": {"Sn": {"Vzz_1e21_V_per_m2": -1.12, "asymmetry": 0.0}, "Se": {"Vzz_1e21_V_per_m2": 0.47, "asymmetry": 0.0, "Vzz_axis": "along c (towards a neighbouring Sn)"}}}, "structure": {"cell": {"a": 4.234, "c": 6.007}, "sites": [["Sn", "2a", 0, 0, 0], ["Se", "2a", 0, 0, 0.4782]], "relaxed_in": "r²SCAN+rVV10", "starting_structure": "a calculated one from the Open Quantum Materials Database"}, "ground_state": {"method": "r²SCAN+rVV10", "program": "dft", "energy_above_hull_meV_per_atom": 40, "magnetic_order": "none"}, "notes_on_the_results": {"notes": ["By Löwdin's projections, Se's p orbital along the axis of Vzz holds 1.49 electrons, and the two across it 1.50 each on average. These counts move charge from anions to cations, so they compare only between sites with like neighbours, and to about 0.03 electron. In our tests an imbalance of under 0.2 electron followed the gradient poorly.", "The remaining notes are on the crystal's structure and ground state.", "The crystal's relaxation moved far from the starting structure.", "The crystal's relaxation began in space group Aem2 with 4 atoms in the primitive cell, and ended within 0.03 Å of the higher symmetry of space group I4mm.", "The crystal lies 40 meV per atom above another structure of this formula, one from the Materials Project in space group Pnma.", "In r²SCAN+rVV10, a gap as narrow as this crystal's is often half the real one, or less."]}, "run_times": {"this_property": ["r²SCAN+rVV10 single point with electric field gradients (2 atoms, 9×9×9 k-mesh): 5 s on 4 vCPUs (AMD EPYC).", "r²SCAN+rVV10 single point (2 atoms, 9×9×9 k-mesh): 6 s on 4 vCPUs (AMD EPYC).", "Together these used 44 vCPU-seconds."]}}